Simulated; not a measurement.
{"formula": "RhIrO4", "space_group": "I4_1md", "property": "electric field gradients and quadrupole couplings", "method": {"name": "r²SCAN", "program": "dft", "known_error": "These runs use's own PAW data, which differ from the ground state's."}, "notes": ["The gradients are for atoms at rest. Vzz is the tensor's principal value of largest size. A coupling is the size of eQVzz/h, for the isotope's tabulated quadrupole moment Q (Stone, IAEA, INDC(NDS)-0833, 2021). A site's number counts its element's sites in the structure's order.", "Spin–orbit coupling is left out, which can move the gradients at and beside Ir. In our tests it moved some heavy elements' by next to nothing, and Bi's in Bi₂Se₃ by over half."], "caution": "Some of these results are doubtful; see the notes after them.", "values": {"sites": {"Rh": {"Vzz_1e21_V_per_m2": 3.55, "asymmetry": 0.44}, "Ir": {"Vzz_1e21_V_per_m2": -20.4, "asymmetry": 0.12, "Vzz_axis": "along c", "isotope": "191Ir", "quadrupole_coupling_size_MHz": 402, "highest_NQR_line_MHz": 201}, "O1": {"Vzz_1e21_V_per_m2": -9.97, "asymmetry": 0.14, "isotope": "17O", "quadrupole_coupling_size_MHz": 6.17, "highest_NQR_line_MHz": 1.84}, "O2": {"Vzz_1e21_V_per_m2": -7.82, "asymmetry": 0.4, "isotope": "17O", "quadrupole_coupling_size_MHz": 4.84, "highest_NQR_line_MHz": 1.41}}}, "structure": {"cell": {"a": 6.35, "c": 6.245}, "sites": [["Rh", "4a", 0, 0, 0], ["Ir", "4a", 0, 0, 0.498], ["O", "8b", 0, 0.1911, 0.2505], ["O", "8b", 0, 0.1942, 0.7473]], "relaxed_in": "r²SCAN", "starting_structure": "a calculated one from the Open Quantum Materials Database"}, "ground_state": {"method": "r²SCAN", "program": "dft", "energy_above_hull_meV_per_atom": 6, "magnetic_order": "none"}, "notes_on_the_results": {"notes": ["By Löwdin's projections in the DFT code, Ir's d orbitals hold 6.94 electrons, and dxy + dx²−y² − (dxz + dyz)/2 − dz² is −0.07, with z along the axis of Vzz. These counts move charge from anions to cations, so they compare only between sites with like neighbours, and to about 0.03 electron. A positive imbalance makes Vzz more positive, but uneven p orbitals, which aren't counted, often outweigh it.", "The gradient at Ir is less sure than the known error says.", "At Rh, O1 and O2, a coarser mesh of k-points may change the gradient by up to a quarter, or by 0.04 × 10²¹ V/m² where it is small.", "The remaining notes are on the crystal's structure and ground state.", "The crystal lies 6 meV per atom above another structure of this formula, one from OQMD in space group Cmmm."]}, "run_times": {"this_property": ["r²SCAN single point with electric field gradients (12 atoms, 1,372 k-points): 74 s on 4 vCPUs (Intel Xeon).", "r²SCAN single point with electric field gradients on a coarser k-mesh as a check (12 atoms, 9×9×9 k-mesh): 42 s on 4 vCPUs (Intel Xeon).", "r²SCAN single point (12 atoms, 9×9×9 k-mesh): 32 s on 4 vCPUs (AMD EPYC).", "Together these used 9.9 vCPU-minutes."]}}